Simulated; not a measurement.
{"formula": "NbNi4Zn", "space_group": "F-43m", "property": "orbital make-up of the electronic states", "method": {"name": "r²SCAN, with Löwdin's projections of the states", "program": "our DFT code", "known_error": "In our tests on 61 crystals, our DFT code and VASP agreed within 0.05 eV on a centre and 1 point on a share nine times in ten, but another choice of orbitals often changes a share by 10 to 60% of itself, and typically moves a centre by 0.1 eV, or by 0.3 for an early metal's d and 0.7 for a metal's p."}, "notes": ["Our DFT code projects the states on free atoms' orbitals, made orthogonal by Löwdin's method, and our own script averages over energy, so counts and shares are approximate.", "A shell's centre is the mean energy of the middle 80% of its filled states, over all its element's atoms, and its marks are the means around their 10% and 90% points. Its count includes its share of the bonds, so a formally empty shell has one too.", "In our tests against measurement (in arXiv:1505.05245 and arXiv:2007.11150), r²SCAN put the d states of Zn and Cd 1.6 to 3.2 eV too high.", "Energies are from the Fermi level, and states are counted down to −12 eV, or −17 for Nb 4d and Zn 3d. A shell may have gaps between its marks, so its centre is a mean and needn't be a level. Weight in a distant band can pull a mark far out, and the centre too.", "Densities of states are of both spins, and are converged to about 5%, except beside narrow peaks and in dips. Those at the Fermi level are averaged over about 0.1 eV, so beside a steep edge they take in its tail.", "The rest of the states lies in shells that aren't named, such as most elements' outer s, or in no orbital, as between the atoms. Most metals' empty p shells aren't projected on, so their neighbours' counts and shares take in part of that weight."], "caution": "The crystal's structure or ground state is in some doubt; see the notes after the results.", "structure": {"cell": {"a": 6.617}, "sites": [["Nb", "4a", 0, 0, 0], ["Ni", "16e", 0.6247, 0.6247, 0.6247], ["Zn", "4c", 0.25, 0.25, 0.25]], "relaxed_in": "r²SCAN", "starting_structure": "a calculated one from the Alexandria database"}, "values": {"filled_shells": {"Nb 4d": {"electrons_per_atom": 4.5, "centre_eV": -3.16, "lower_mark_eV": -5.8, "upper_mark_eV": -0.9}, "Ni 3d": {"electrons_per_atom": 8.9, "centre_eV": -2.39, "lower_mark_eV": -4.2, "upper_mark_eV": -0.8}, "Zn 3d": {"electrons_per_atom": 9.9, "centre_eV": -7.61, "lower_mark_eV": -7.7, "upper_mark_eV": -7.2}}, "states_at_the_fermi_level_per_eV_per_atom": 0.72, "mean_states_per_eV_per_atom_in_ranges_from_the_fermi_level": {"−1.5 to 0 eV": 1.37, "−0.3 to 0 eV": 0.78, "0 to 0.3 eV": 0.91, "0 to 1.5 eV": 0.81}, "shares_at_the_fermi_level_percent": {"Ni 3d": 60, "Nb 4d": 19, "the rest": 21}, "states_at_the_fermi_level_per_eV_per_atom_of_its_element": {"Nb 4d": 0.81, "Ni 3d": 0.65, "Zn 3d": 0.011}}, "ground_state": {"method": "r²SCAN", "program": "our DFT code", "energy_above_hull_meV_per_atom": 74, "magnetic_order": "ferromagnetic", "kind_of_order_is_decided_in_this_method": false}, "notes_on_the_results": {"notes": ["Within 1.5 eV of the Fermi level the density of states, per eV and atom and averaged over about 0.1 eV, is highest (2.60) at −1.35 eV. It stays above half of that from −1.63 to −0.93 eV, which reaches beyond those 1.5 eV. Within 1.5 eV of the Fermi level it is lowest (0.27) at +1.30 eV.", "The remaining notes are on the crystal's structure and ground state.", "The magnetic order is undecided, since the lowest states are too close to rank with confidence. DFT often gives a metal weak moments that the real one lacks, so this one's may not be real."]}, "run_times": {"this_property": ["Our DFT code, r²SCAN single point with density of states (6 atoms, 9×9×9 k-mesh, 17×17×17 k-mesh for the density of states, spin-polarised): 2.4 min on 4 vCPUs (Intel Xeon)."]}}